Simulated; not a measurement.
{"formula": "UV3O10", "space_group": "P-1", "property": "surface energy and band edges", "of": {"face": "(0 1 1)", "terminations": ["half a plane of O, with O at 0.20 Å and V at 0.47 Å beneath it as cut", "half a plane of O, with O at 0.20 Å and V at 0.47 Å beneath it as cut"]}, "method": {"name": "r²SCAN+U (U = 1 eV on uranium and 1 eV on V) on a slab", "program": "dft"}, "notes": ["The cut leaves half of one plane on each side, and a face that ends in a whole plane can have very different values.", "The cut breaks 10.0 V–O (1.63 to 2.05 Å) and 3.3 U–O (2.48 Å) bonds per nm², for the two new faces together.", "The slab's two sides end in the same planes, but their atoms may lie differently, so its energy and stress are their means, and any pair of numbers has one for each.", "In the slab, the orbitals that have a U started from the crystal's own filling. The free atoms were slightly shaken. The outer ions' other fillings weren't searched, and one may lie lower.", "The slab is bare and stoichiometric. A learned potential (PET-OMat) chose its cut and starting positions, from which r²SCAN+U relaxed it.", "The values leave out spin–orbit coupling.", "The remaining notes are on the crystal's structure and ground state.", "r²SCAN+U can choose the wrong magnetic order, or give one to a crystal that really has none.", "A U can give moments to a compound with one d electron that really has none, as it does the metal SrVO₃, and VO₂, whose ions really pair.", "With a U, an order of the d orbitals can distort a crystal far more than it really does."], "caution": "Some of these results are doubtful; see the notes after them.", "values": {"mean_surface_energy_J_per_m2": null, "ionisation_energy_eV": null, "electron_affinity_eV": null}, "structure": {"cell": {"a": 6.908, "b": 6.949, "c": 8.864, "alpha": 67.01, "beta": 79.17, "gamma": 60.44}, "sites": [["U", "2i", 0.2491, 0.3811, 0.2495], ["V", "2i", 0.2419, 0.1099, 0.8069], ["V", "2i", 0.2531, 0.6631, 0.6957], ["V", "2i", 0.2537, 0.8789, 0.2571], ["O", "2i", 0.0368, 0.1905, 0.2484], ["O", "2i", 0.0436, 0.7959, 0.2387], ["O", "2i", 0.1728, 0.4071, 0.755], ["O", "2i", 0.2413, 0.7628, 0.4929], ["O", "2i", 0.242, 0.2756, 0.4668], ["O", "2i", 0.2568, 0.9974, 0.0057], ["O", "2i", 0.2576, 0.4854, 0.0326], ["O", "2i", 0.3311, 0.8405, 0.7431], ["O", "2i", 0.4558, 0.9708, 0.2484], ["O", "2i", 0.4622, 0.5676, 0.2594]], "relaxed_in": "r²SCAN+U (U = 1 eV on uranium and 1 eV on V)", "starting_structure": "a calculated one from the Materials Project", "slab": {"atoms": 112, "thickness_A": 11.3, "surface_cell": {"a": 8.87, "b": 13.82, "gamma": 101.5}}}, "ground_state": {"method": "r²SCAN+U", "program": "dft", "energy_above_hull_meV_per_atom": 0, "magnetic_order": "antiferromagnetic"}, "notes_on_the_results": {"notes": ["The slab, or the cell that it's set against, may not have kept the crystal's state of spins and orbitals. So its figures are unreliable, and none is given as a value.", "The remaining notes are on the crystal's structure and ground state.", "The crystal's relaxation began in space group Fddd with 28 atoms in the primitive cell, and didn't keep that symmetry."], "on_the_method": {"known_error": "None applies, since it gives no value."}}, "run_times": {"this_property": ["The learned potential PET-OMat, first guess at the structure, which DFT may not use (56 atoms): 14 s on 4 vCPUs (Intel Xeon).", "The learned potential PET-OMat, screening and relaxations of candidate slabs, 6 runs: from 9 s (at most 96 atoms) to 16 min (at most 200 atoms, 12 faces) on 16 vCPUs (Intel Xeon), summing to 28 min.", "r²SCAN+U relaxation in a fixed cell, 6 runs (spin-polarised, cell with vacuum): from 48 min (112 atoms, 6 k-points, 10 steps) to 6.0 h (168 atoms, 6 k-points, 13 steps) on 32 vCPUs, summing to 20 h.", "r²SCAN+U relaxation in a fixed cell, 3 runs (56 atoms, spin-polarised): from 2.2 h (72 k-points, 11 steps) to 3.7 h (72 k-points, 13 steps) on 16 vCPUs (Intel Xeon), summing to 8.7 h.", "r²SCAN+U single point, 5 runs (spin-polarised): from 3.1 min (56 atoms, 75 k-points) to 25 min (112 atoms, 4 k-points, cell with vacuum) on 16 vCPUs, summing to 51 min.", "r²SCAN+U single point, 6 runs (spin-polarised, cell with vacuum): from 11 min (112 atoms, 12 k-points) to 46 min (168 atoms, 12 k-points) on 32 vCPUs, summing to 2.8 h.", "r²SCAN+U single point with band energies, out of memory, 2 runs (168 atoms, bands at 17 k-points, spin-polarised, cell with vacuum): 40 min (15 k-points) and 51 min (12 k-points) on 32 vCPUs (Intel Xeon).", "HSE06 single point with band energies (56 atoms, 12 k-points, bands at 10 k-points, spin-polarised): 49 min on 32 vCPUs (Intel Xeon).", "r²SCAN+U single point with band energies, 2 runs (56 atoms, bands at 1 k-point, spin-polarised): 1.7 min (12 k-points) and 3.7 min (32 k-points) on 16 vCPUs (Intel Xeon).", "HSE06 single point, 2 runs (112 atoms, spin-polarised, cell with vacuum): 4.0 h (4 k-points) and 5.8 h (6 k-points) on 32 vCPUs (Intel Xeon).", "r²SCAN+U relaxation in a fixed cell, with its SCF unconverged (112 atoms, 6 k-points, spin-polarised, cell with vacuum, 2 steps): 79 min on 32 vCPUs (Intel Xeon).", "r²SCAN+U relaxation in a fixed cell, out of memory (112 atoms, 6 k-points, spin-polarised, cell with vacuum): 11 s on 32 vCPUs (Intel Xeon).", "Together these used 1337 vCPU-hours.", "These runs were for 4 cuts of its faces together."]}}